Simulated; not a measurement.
{"formula": "ScTa5Ru6", "space_group": "Cmmm", "property": "electric field gradients and quadrupole couplings", "method": {"name": "r²SCAN", "program": "dft", "known_error": "In our tests on 74 crystals, none a known magnet or with a U, 83 quadrupole couplings lay typically 10% from the measured ones, but small ones can be far off, and in four salts with nearly degenerate d orbitals Fe's Mössbauer splittings were mostly 1.6 to 3 times too large."}, "notes": ["The gradients are for atoms at rest. Vzz is the tensor's principal value of largest size. A coupling is the size of eQVzz/h, for the isotope's tabulated quadrupole moment Q (Stone, IAEA, INDC(NDS)-0833, 2021). A site's number counts its element's sites in the structure's order.", "Spin–orbit coupling is left out, which can move the gradients at and beside Ta. In our tests it moved some heavy elements' by next to nothing, and Bi's in Bi₂Se₃ by over half.", "The gradients are those of the magnetic state, whose order, uneven filling of the orbitals or slight distortion can give a site a gradient or an asymmetry that the structure's symmetry forbids. Where it makes a site's atoms differ, the largest is given. An NQR line leaves out the hyperfine field of that order, which would split it.", "The remaining notes are on the crystal's structure and ground state.", "The magnetic orders were compared without spin–orbit coupling, which is strong on Ru, and can change which is lowest."], "caution": "Some of these results are doubtful; see the notes after them.", "values": {"sites": {"Sc": {"Vzz_1e21_V_per_m2": 0.21, "asymmetry": 0.27, "Vzz_axis": "along c", "isotope": "45Sc", "quadrupole_coupling_size_MHz": 1.12, "highest_NQR_line_MHz": 0.237}, "Ta1": {"Vzz_1e21_V_per_m2": -2.93, "asymmetry": 0.64, "isotope": "181Ta", "quadrupole_coupling_size_MHz": 225, "highest_NQR_line_MHz": 46.0}, "Ta2": {"Vzz_1e21_V_per_m2": -0.77, "asymmetry": 0.33, "isotope": "181Ta", "quadrupole_coupling_size_MHz": 59.0, "highest_NQR_line_MHz": 12.5}, "Ta3": {"Vzz_1e21_V_per_m2": 1.13, "asymmetry": 0.13, "isotope": "181Ta", "quadrupole_coupling_size_MHz": 86.7, "highest_NQR_line_MHz": 18.5}, "Ru1": {"Vzz_1e21_V_per_m2": 1.99, "asymmetry": 0.21, "isotope": "101Ru", "quadrupole_coupling_size_MHz": 22.1, "highest_NQR_line_MHz": 6.57}, "Ru2": {"Vzz_1e21_V_per_m2": 1.39, "asymmetry": 0.43, "isotope": "101Ru", "quadrupole_coupling_size_MHz": 15.5, "highest_NQR_line_MHz": 4.49}}}, "structure": {"cell": {"a": 4.483, "b": 13.47, "c": 6.274}, "sites": [["Sc", "2a", 0, 0, 0], ["Ta", "2d", 0, 0, 0.5], ["Ta", "4i", 0, 0.3323, 0], ["Ta", "4j", 0, 0.3319, 0.5], ["Ru", "4l", 0, 0.5, 0.2529], ["Ru", "8n", 0, 0.1664, 0.2509]], "relaxed_in": "r²SCAN", "starting_structure": "a calculated one from the Alexandria database"}, "ground_state": {"method": "r²SCAN", "program": "dft", "energy_above_hull_meV_per_atom": 62, "magnetic_order": "ferromagnetic", "kind_of_order_is_decided_in_this_method": false}, "notes_on_the_results": {"notes": ["At Ta1, Ta2, Ta3, Ru1 and Ru2, a coarser mesh of k-points may change the gradient by up to a quarter, or by 0.04 × 10²¹ V/m² where it is small.", "The remaining notes are on the crystal's structure and ground state.", "The magnetic order is undecided, since the lowest states are too close to rank with confidence. DFT often gives a metal weak moments that the real one lacks, so this one's may not be real."]}, "run_times": {"this_property": ["r²SCAN single point with electric field gradients, 2 runs (12 atoms, spin-polarised): 37 s (480 k-points) and 68 s (960 k-points) on 16 vCPUs (AMD EPYC)."]}}